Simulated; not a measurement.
{"formula": "Ba2AgIn3Ga4", "space_group": "P-4m2", "property": "orbital make-up of the electronic states", "method": {"name": "r²SCAN, with Löwdin's projections of the states", "program": "our DFT code", "known_error": "In our tests on 61 crystals, our DFT code and VASP agreed within 0.05 eV on a centre and 1 point on a share nine times in ten, but another choice of orbitals often changes a share by 10 to 60% of itself, and typically moves a centre by 0.1 eV, or by 0.3 for an early metal's d and 0.7 for a metal's p."}, "notes": ["Our DFT code projects the states on free atoms' orbitals, made orthogonal by Löwdin's method, and our own script averages over energy, so counts and shares are approximate.", "A shell's centre is the mean energy of the middle 80% of its filled states, over all its element's atoms, and its marks are the means around their 10% and 90% points. Its count includes its share of the bonds, so a formally empty shell has one too.", "Energies are from the Fermi level, and states are counted down to −12 eV, or −17 for Ba 5p, In 5s, In 5p, Ga 4s and Ga 4p. A shell may have gaps between its marks, so its centre is a mean and needn't be a level. Weight in a distant band can pull a mark far out, and the centre too.", "Densities of states are of both spins, and are converged to about 5%, except beside narrow peaks and in dips. Those at the Fermi level are averaged over about 0.1 eV, so beside a steep edge they take in its tail.", "The rest of the states lies in shells that aren't named, such as most elements' outer s, or in no orbital, as between the atoms. Most metals' empty p shells aren't projected on, so their neighbours' counts and shares take in part of that weight.", "The empty d shell of Ba is projected on for the shares, and not for the counts.", "The d shell of Ba is wide enough to take in part of the neighbours' states, so its weight at the Fermi level can be too high.", "These states are calculated without spin–orbit coupling, which would split Ba 5p and In 5p."], "structure": {"cell": {"a": 4.728, "c": 11.402}, "sites": [["Ba", "2g", 0, 0.5, 0.2511], ["Ag", "1a", 0, 0, 0], ["In", "1b", 0.5, 0.5, 0], ["In", "2g", 0, 0.5, 0.6313], ["Ga", "1c", 0.5, 0.5, 0.5], ["Ga", "1d", 0, 0, 0.5], ["Ga", "2g", 0, 0.5, 0.873]], "relaxed_in": "r²SCAN", "starting_structure": "a calculated one from the Alexandria database"}, "values": {"filled_shells": {"Ba 5p": {"electrons_per_atom": 5.9, "centre_eV": -13.77, "lower_mark_eV": -13.9, "upper_mark_eV": -13.1}, "Ag 4d": {"electrons_per_atom": 9.8, "centre_eV": -4.79, "lower_mark_eV": -5.4, "upper_mark_eV": -4.0}, "In 5s": {"electrons_per_atom": 1.1, "centre_eV": -5.89, "lower_mark_eV": -8.7, "upper_mark_eV": -2.4}, "In 5p": {"electrons_per_atom": 2.3, "centre_eV": -3.09, "lower_mark_eV": -8.2, "upper_mark_eV": -0.7}, "Ga 4s": {"electrons_per_atom": 1.2, "centre_eV": -6.15, "lower_mark_eV": -8.7, "upper_mark_eV": -2.0}, "Ga 4p": {"electrons_per_atom": 2.4, "centre_eV": -2.62, "lower_mark_eV": -7.5, "upper_mark_eV": -0.4}}, "states_at_the_fermi_level_per_eV_per_atom": 0.33, "mean_states_per_eV_per_atom_in_ranges_from_the_fermi_level": {"−1.5 to 0 eV": 0.45, "−0.3 to 0 eV": 0.36, "0 to 0.3 eV": 0.34, "0 to 1.5 eV": 0.32}, "shares_at_the_fermi_level_percent": {"Ga 4p": 44, "Ba 5d": 22, "In 5p": 19, "Ga 4s": 6, "Ag 4d": 2, "In 5s": 2, "the rest": 6}, "states_at_the_fermi_level_per_eV_per_atom_of_its_element": {"Ba 5d": 0.36, "Ag 4d": 0.067, "In 5s": 0.018, "In 5p": 0.21, "Ga 4s": 0.054, "Ga 4p": 0.36}}, "ground_state": {"method": "r²SCAN", "program": "our DFT code", "energy_above_hull_meV_per_atom": 43, "magnetic_order": "none"}, "notes_on_the_results": {"notes": ["Within 1.5 eV of the Fermi level the density of states, per eV and atom and averaged over about 0.1 eV, is highest (0.65) at +1.45 eV. Within 1.5 eV of the Fermi level it is lowest (0.14) at +0.60 eV."]}, "run_times": {"this_property": ["Our DFT code, r²SCAN single point with density of states, 2 runs (10 atoms, 192 k-points, 1,176-point k-mesh for the density of states): 38 to 39 s each on 16 vCPUs (AMD EPYC).", "Of these, the runs added for the analysis of the shells (methods run: r²SCAN) used 10 vCPU-minutes.", "Of these, the runs added for the analysis of the Fermi level (methods run: r²SCAN) used 10 vCPU-minutes.", "A calculation may also rest on runs that weren't added for it."]}}